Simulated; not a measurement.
{"formula": "SO3", "space_group": "P2_1/c", "property": "refractive index and optical absorption", "method": {"name": "r²SCAN+rVV10 by independent particles, moved to HSE06's gap, without excitons, local fields, phonons or spin–orbit coupling", "program": "dft", "known_error": "In our tests on 54 crystals with direct gaps over 1.2 eV, it missed the refractive index measured below the gap by 3% on average, while Abbe numbers were about a quarter too high, and absorption near the edge was often only half the measured."}, "notes": ["Local fields would lower the index and the absorption most for light polarised perpendicular to its chains.", "The onsets share the error of HSE06's gap. In our tests on 19 crystals other than halides to which it gave over 6 eV, HSE06 missed the measured gap, mostly an edge of absorption, by 0.65 eV on average, and was usually too narrow.", "The remaining notes are on the crystal's structure and ground state.", "The gap in r²SCAN+rVV10 is typically 20 to 30% too narrow, by our tests."], "structure": {"cell": {"a": 6.062, "b": 4.03, "c": 8.85, "beta": 109.95}, "sites": [["S", "4e", 0.1807, 0.024, 0.295], ["O", "4e", 0.0029, 0.2268, 0.6645], ["O", "4e", 0.2868, 0.1961, 0.4403], ["O", "4e", 0.2977, 0.6472, 0.7059]], "relaxed_in": "r²SCAN+rVV10", "starting_structure": "a measured one from the Crystallography Open Database"}, "values": {"refractive_index_at_long_wavelengths": 1.65, "electronic_permittivity": 2.71, "refractive_index_at_589_nm": 1.66, "refractive_index_at_589_nm_by_polarisation": {"nearly perpendicular to the bc plane": 1.65, "along b": 1.67, "at 6° from c": 1.67}, "birefringence_at_long_wavelengths": 0.026, "birefringence_at_589_nm": 0.025, "abbe_number": 69, "onset_of_direct_absorption_at_1_per_μm_eV": 8.09, "onset_above_band_gap_eV": 0.6, "onset_of_direct_absorption_at_10_per_μm_eV": 8.5, "direct_absorption_at_589_nm_per_μm": 0, "efficiency_of_an_ideal_solar_cell_0.5_μm_thick_by_direct_absorption_percent": 0.0}, "ground_state": {"method": "r²SCAN+rVV10", "program": "dft", "energy_above_hull_meV_per_atom": 0, "magnetic_order": "none"}, "notes_on_the_results": {"notes": ["Every transition is moved up by 1.37 eV, which makes the least direct gap 7.59 eV, as in HSE06. The band gap in HSE06 is 7.49 eV, and without phonons nothing is absorbed between the two.", "The transition across r²SCAN+rVV10's least direct gap, at Γ, is forbidden or nearly so: its Kane energy 2|p|²/m is under 0.01 eV. The first transition at that point whose mean Kane energy is 1 eV or more lies 0.48 eV higher.", "Direct absorption that is under 1 per μm, but can still matter in a thick piece, begins at the least direct gap of 7.59 eV.", "Some polarisation reaches 1 per μm at 8.06 eV, and at 8.28 eV all of them do, a spread of 0.22 eV.", "Up to 15 eV, the mean ε₂, smoothed, has peaks of 6.5 at 10.0 eV, 3.3 at 12.8 eV and 2.6 at 14.3 eV.", "The remaining notes are on the crystal's structure and ground state.", "Its volume ends 8% smaller than in the measured structure from which it began. The calculation leaves out thermal and zero-point expansion."]}, "run_times": {"this_property": ["HSE06 single point with band energies (16 atoms, 45 k-points, bands at 1 k-point): 20 s on 16 vCPUs (AMD EPYC).", "r²SCAN+rVV10 single point with independent-particle optics, 2 runs (16 atoms, 96 k-points): 15 s (1 k-point for the optics, 32 empty bands) and 2.0 min (49 empty bands) on 4 vCPUs (AMD EPYC).", "Together these used 14 vCPU-minutes."]}}